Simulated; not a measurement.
{"formula": "HfCo4Al8", "space_group": "I4/mmm", "property": "optical response and colour of a metal", "method": {"name": "r²SCAN", "program": "dft", "known_error": "In our tests on 21 metals, its reflectance near 633 nm missed the measured one by 4 percentage points in the median, but by 19 to 28 in copper, TiN and AuAl₂, and in an earlier test by 38 in VN."}, "notes": ["The spectrum is that of independent particles, without local fields or spin–orbit coupling. The free electrons' damping isn't calculated, but taken as 0.1 eV. The transitions between bands are smeared by 0.1 eV, and their lifetimes, which would smooth peaks and dips, are left out.", "A reflectance is a flat surface's at normal incidence, and the colour is that of its mirror reflection in daylight. They and ε are means over polarisations. The film is free-standing and has that mean ε, and the sunlight is AM1.5G. The sphere is far smaller than the wavelength, and a value for a range is a mean over photon energy.", "The lowest plasmon is taken as the first energy at which ε₁ rises through zero with an ε₂ under 2, or under 5 if that zero is sharp. The strongest peak of energy loss can lie far higher. Over 8 eV ε₁ often grazes zero, so the plasmon can be many eV wide, and another zero could have counted. Its energy hasn't been tested against measurement.", "The remaining notes are on the crystal's structure and ground state.", "r²SCAN puts the magnetic metals Cr, Fe and Co too low in energy beside many of their compounds, so one that has been made can seem unstable, most of all where that element is among its competing phases."], "values": {"unscreened_plasma_energy_of_free_electrons_eV": 3.32, "least_unscreened_plasma_energy_over_polarisations_eV": 3.09, "polarisation_of_plasmon_and_onset": "none, as they are those of the mean ε", "lowest_plasmon_eV": 18.78, "interband_onset_eV": null, "reflectance_percent": {"450 nm": 43, "550 nm": 45, "633 nm": 48, "650 nm": 49}, "permittivity_at_633_nm": {"ε1": -0.23, "ε2": 12}, "interband_ε2": {"0.5 eV": 115, "0.75 eV": 64, "1 eV": 36, "1.25 eV": 23, "1.5 eV": 17, "2 eV": 12, "3 eV": 13, "5 eV": 15}, "plasmonic_quality_−ε1/ε2_at_633_nm": 0.02, "colour_CIELAB": {"L*": 73, "a*": 3, "b*": 2, "C*": 4}, "sunlight_absorbed_by_an_opaque_piece_percent": 43, "daylight_through_a_10_nm_film_percent": 36, "width_of_hyperbolic_range_eV": 0.0, "absorption_of_a_small_sphere_in_water_um2_per_um3": {"400 to 700 nm": 16, "700 to 1350 nm": 6.5}, "mean_interband_ε2_from_800_to_2500_nm": 46}, "structure": {"cell": {"a": 8.356, "c": 5.006}, "sites": [["Hf", "2a", 0, 0, 0], ["Co", "8f", 0.25, 0.25, 0.25], ["Al", "8i", 0.3365, 0, 0], ["Al", "8j", 0.2803, 0.5, 0]], "relaxed_in": "r²SCAN", "starting_structure": "a calculated one from the Alexandria database"}, "ground_state": {"method": "r²SCAN", "program": "dft", "energy_above_hull_meV_per_atom": 42, "magnetic_order": "none"}, "notes_on_the_results": {"notes": ["The free electrons' plasma energy is 3.32 eV (3.4 across c and 3.1 along c). The mean ε₁ first rises through zero at 1.97 eV, but with an ε₂ of 12 that is too damped to count as a plasmon. The lowest zero that is sharp, or has little loss, is the plasmon at 18.78 eV.", "Up to 8 eV, the mean ε₂ of the transitions between bands has a local peak of 15 at 5.0 eV. It is already over 1 at 0.3 eV, the lowest energy that is looked at, so no onset is given. A clear window, in which it stays under 1 just above the plasmon, is looked for only where the plasmon lies under 5 eV.", "At 633 nm, by axis, ε is −3.8 + 13i across c and 6.9 + 9.8i along c. Depending on the polarisation, it reflects 54% across c and 36% along c, a contrast of 18 points.", "The absorption of a small sphere of it in water has no strong, clear peak between 0.5 and 5 eV, but rises to 34 μm² per μm³ by 5 eV. The sphere's plasmon needs ε₁ near −3.5 and a small ε₂.", "From 1.55 eV to 2.42 eV, ε₁ is negative for one polarisation and positive for another, and that is the widest of several such stretches. But to count as hyperbolic it has to be larger in size than ε₂ in both, and no such range is 0.05 eV wide. Within that stretch it comes nearest at 1.81 eV, where ε is −7.0 + 14i across c and 4.8 + 9.6i along c."]}, "run_times": {"this_property": ["r²SCAN single point with independent-particle optics (13 atoms, 360 k-points, 140 bands, k·p interpolation between the k-points): 93 s on 4 vCPUs (AMD EPYC)."]}}